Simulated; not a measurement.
{"formula": "ZnS", "space_group": "P6_3mc", "property": "Seebeck coefficient against doping and temperature", "of": {"carriers": "holes"}, "method": {"name": "Boltzmann equation at a constant relaxation time, on HSE06's bands with spin–orbit coupling, as our own script fitted them to its levels and r²SCAN's", "program": "The DFT code and BoltzTraP2 26.3.1", "known_error": "In our only tests with gaps over 1 eV in r²SCAN, on three oxides and TiCoSb, whose gaps reach 2.2 eV, it fell short of all 14 measured coefficients, typically by a third. Our checks add no k-points between the lines that a note describes, so a value can occasionally be off by several times what they show, above all where many bands cross near an edge, as in a supercell."}, "notes": ["Each mass is that of one parabolic band with as many holes and the same conductivity or Seebeck coefficient.", "The values without an axis are for grains of all orientations side by side.", "While one sign of carrier conducts, the coefficient depends on how the relaxation time changes with energy, and not on its length. The second set of values has scattering in proportion to the density of states, which in doped crystals missed measurements by more, nearly always falling short, and sometimes had the wrong sign.", "The highest power factor is sought among the dopings of 10¹⁷ to 10²¹ per cm³ that give the coefficient the carriers' own sign, and leave the Fermi level within 0.5 eV of the gap.", "Doping only moves the Fermi level in the static crystal's bands, which is crude at 10²¹ per cm³. Phonon drag and polarons are left out, and whether the crystal can be so doped or so heated isn't calculated.", "The remaining notes are on the crystal's structure and ground state.", "The gap in r²SCAN is typically 20 to 30% too narrow, by our tests."], "values": {"net_doping_per_cm3": [1e+18, 1e+19, 1e+20, 1e+21], "seebeck_coefficient_microvolt_per_K": {"300 K": [542, 347, 177, 64], "600 K": [665, 467, 277, null], "900 K": [726, 528, 332, 153]}, "seebeck_coefficient_with_scattering_by_density_of_states_microvolt_per_K": {"300 K": [467, 272, 106, 44], "600 K": [587, 390, 206, null], "900 K": [656, 459, 267, null]}, "seebeck_coefficient_by_axis_microvolt_per_K": {"a": {"300 K": [549, 354, 181, 67], "600 K": [670, 473, 282, 119], "900 K": [732, 534, 338, 158]}, "c": {"300 K": [null, null, null, null], "600 K": [null, null, null, null], "900 K": [null, null, null, null]}}, "conductivity_over_relaxation_time_1e18_per_ohm_m_s": {"300 K": [0.022, 0.21, 2.0, null], "600 K": [null, null, null, null], "900 K": [null, null, null, null]}, "conductivity_over_relaxation_time_by_axis_1e18_per_ohm_m_s": {"a": {"300 K": [0.025, 0.24, 2.3, 23], "600 K": [0.023, 0.23, 2.3, 23], "900 K": [0.023, 0.23, 2.3, 23]}, "c": {"300 K": [null, null, null, null], "600 K": [null, null, null, null], "900 K": [null, null, null, null]}}, "fermi_level_below_the_valence_band_top_eV": {"300 K": [-0.1, -0.03, 0.04, 0.19], "600 K": [-0.26, -0.14, -0.01, 0.18], "900 K": [-0.44, -0.26, -0.08, 0.16]}, "conductivity_mass_in_electron_masses": {"300 K": [1.3, 1.3, 1.4, null], "600 K": [null, null, null, null], "900 K": [null, null, null, null]}, "seebeck_mass_in_electron_masses": {"300 K": [1.5, 1.5, 1.7, 2.2], "600 K": [1.9, 1.9, 2.0, null], "900 K": [2.0, 2.0, 2.0, 2.1]}, "highest_power_factor_over_relaxation_time_1e10_W_per_m_K2_s": {"300 K": null, "600 K": null, "900 K": null}, "doping_at_that_power_factor_per_cm3": {"300 K": null, "600 K": null, "900 K": null}, "seebeck_coefficient_at_that_power_factor_microvolt_per_K": {"300 K": null, "600 K": null, "900 K": null}, "with_a_coefficient_of_at_least_100_microvolt_per_K": {"highest_power_factor_over_relaxation_time_1e10_W_per_m_K2_s": {"300 K": null}, "doping_at_that_power_factor_per_cm3": {"300 K": null}, "seebeck_coefficient_at_that_power_factor_microvolt_per_K": {"300 K": null}}, "gap_of_these_bands_eV": 3.36}, "structure": {"cell": {"a": 3.81, "c": 43.577}, "sites": [["Zn", "2a", 0, 0, 0], ["Zn", "2a", 0, 0, 0.2142], ["Zn", "2b", "1/3", "2/3", 0.0714], ["Zn", "2b", "1/3", "2/3", 0.2856], ["Zn", "2b", "1/3", "2/3", 0.4286], ["Zn", "2b", "1/3", "2/3", 0.6428], ["Zn", "2b", "1/3", "2/3", 0.8571], ["S", "2a", 0, 0, 0.0535], ["S", "2a", 0, 0, 0.2677], ["S", "2b", "1/3", "2/3", 0.1249], ["S", "2b", "1/3", "2/3", 0.3391], ["S", "2b", "1/3", "2/3", 0.4821], ["S", "2b", "1/3", "2/3", 0.6963], ["S", "2b", "1/3", "2/3", 0.9107]], "relaxed_in": "r²SCAN", "starting_structure": "a calculated one from the Materials Project"}, "ground_state": {"method": "r²SCAN", "program": "dft", "energy_above_hull_meV_per_atom": 0, "magnetic_order": "none"}, "notes_on_the_results": {"notes": ["The bands are r²SCAN's, corrected by a fit to HSE06's own levels at 34 k-points. Near the edges the fit misses a point that is left out of it by about 2 meV, on average.", "The bands have a gap of 3.36 eV, against a gap of 2.69 eV in r²SCAN with spin–orbit coupling.", "The sums count the calculated bands' states within 1.2 eV of the band edges, with BoltzTraP2's limit on the Fermi function's argument (fd._FD_XMAX) set to 60. For the second set, our script finds the mean squared velocity at each energy in bins of 0.005 meV, on up to eight randomly shifted k-meshes.", "BoltzTraP2 interpolated the bands from 159 k-points that symmetry leaves distinct, and misses further points near the edges by about 2 meV. The crystal's lattice planes lie up to 43.6 Å apart, so each k-point near a band edge was put on a line of 16 across the zone, at right angles to those planes. As a check, the sums were repeated with lines of half as many, and with a Fourier series that is smoother from one line to the next, each time with other random shifts. That changes the given tables of Seebeck coefficients and conductivities by 5% or less, with a coefficient's size taken as at least 86 μV/K and at most 500. Any that it changes by over 5%, or doesn't give, is null, as is an axis's coefficient wherever its conductivity is. So is any mass or power factor that rests on one, or itself changes by over 10%, or whose best doping isn't settled."]}, "run_times": {"this_property": ["r²SCAN+SOC single point with band energies, 5 runs (28 atoms, 36 k-points): from 20 s (bands at 5 k-points) to 2.3 min (bands at 11 k-points) on 16 vCPUs, summing to 5.2 min.", "Gaussian-process model of a hybrid's correction to the bands, 3 runs: 1 to 2 s each on 4 vCPUs (Intel Xeon), summing to 4 s.", "HSE06+SOC single point with band energies, 5 runs (28 atoms, 25 k-points, light settings): from 9.6 min (bands at 6 k-points) to 15 min (bands at 5 k-points) on 16 vCPUs (AMD EPYC), summing to 58 min.", "r²SCAN+SOC single point with band energies, 3 runs (28 atoms, 36 k-points): from 3.4 min (bands at 42 k-points) to 4.8 min (bands at 43 k-points) on 16 vCPUs (Intel Xeon), summing to 12 min.", "BoltzTraP2, band interpolation and Boltzmann transport, 3 runs (28 atoms, 78 bands): from 2.5 min (91 irreducible k-points) to 7.2 min (159 irreducible k-points) on 4 vCPUs (AMD EPYC), summing to 14 min.", "Together these used 21 vCPU-hours."]}}